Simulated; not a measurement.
{"formula": "Ac4N3", "space_group": "R-3m", "property": "relaxed structure and formation energy", "method": {"name": "r²SCAN+rVV10", "program": "dft", "known_error": "On layered crystals in our tests, it missed measured formation enthalpies by 0.08 eV per atom and volumes by 1.9% on average."}, "notes": ["A learned potential took the relaxation's first steps, and DFT finished it. No distortion of lower symmetry was looked for, except any that an order of spins or orbitals brings, so the crystal may be unstable against one.", "The values with spin–orbit coupling rest on a further run, with no atom moved. All the others leave it out.", "The hull is built from a list of measured and predicted phases of these elements, in the same method. Most of those were relaxed by a learned potential and then loosely by DFT, which in a few left the potential's cell as it was.", "The states at the Fermi level are averaged over about 0.1 eV.", "A label such as Ac1 counts that element's sites, in the structure's order.", "The formation energy is relative to fcc Ac and N₂ molecules.", "Our list of phases has no other structure of this formula, so none was compared.", "Actinium has no stable isotope, so this crystal is radioactive."], "structure": {"cell": {"a": 3.875, "c": 39.74}, "sites": [["Ac", "6c", 0, 0, 0.1165], ["Ac", "6c", 0, 0, 0.3719], ["N", "3a", 0, 0, 0], ["N", "6c", 0, 0, 0.2478]], "relaxed_in": "r²SCAN+rVV10", "before_relaxation": {"source": "a calculated one from the Alexandria database", "space_group": "R-3m", "cell": {"a": 3.894, "c": 39.888}, "sites": [["Ac", "6c", 0, 0, 0.1165], ["Ac", "6c", 0, 0, 0.3719], ["N", "3a", 0, 0, 0], ["N", "6c", 0, 0, 0.2473]]}}, "values": {"formation_energy_eV_per_atom": -1.165, "energy_above_hull_meV_per_atom": 0, "cohesive_energy_eV_per_atom": 5.41, "band_gap_eV": 0.0, "states_at_fermi_level_per_eV_per_atom": 0.39, "unenhanced_sommerfeld_coefficient_mJ_per_K2_per_mol_of_atoms": 0.92, "density_g_per_cm3": 9.16, "volume_Å3_per_atom": 24.61, "magnetic_order": "none", "formation_energy_with_spin_orbit_eV_per_atom": -1.168, "band_gap_with_spin_orbit_eV": 0.0, "states_at_fermi_level_with_spin_orbit_per_eV_per_atom": 0.42, "dimensions_of_bonding": 2, "is_polar": false, "nearest_neighbours_Å": {"Ac–N": 2.55}, "neighbours": {"Ac1": "3 N at 2.55 Å and 9 Ac (3 at 3.82 and 6 at 3.87 Å)", "Ac2": "6 N (3 at 2.71 and 3 at 2.91 Å) and 12 Ac (3 at 3.79, 3 at 3.82 and 6 at 3.87 Å) [AcN₆ octahedron, angles 83 to 93°]", "N1": "6 Ac at 2.71 Å", "N2": "6 Ac (3 at 2.55 and 3 at 2.91 Å)"}, "lowest_mixture_of_other_formulas": [{"formula": "Ac6N5", "space_group": "C2/m", "share_of_atoms": 0.943, "formation_energy_eV_per_atom": -1.234, "structure_is_from": "Alexandria"}, {"formula": "Ac", "space_group": "P6_3/mmc", "share_of_atoms": 0.057, "formation_energy_eV_per_atom": -0.018, "lies_below_the_elements_reference": true, "structure_is_from": "the Materials Project"}], "energy_above_that_mixture_meV_per_atom": -1}, "notes_on_the_results": {"notes": ["Through its 3 N, Ac1 shares edges with 3 Ac, and corners with 9 Ac (Ac–N–Ac 99 to 169°). Through its 6 N, Ac2 shares edges with 12 Ac, and corners with 6 Ac (Ac–N–Ac 169 to 180°).", "The strongest bonds, judged by their lengths, form layers, and the shortest contact between those is Ac–Ac at 4.58 Å.", "The relaxed crystal is itself among the listed phases, one from Alexandria.", "No lower state came from starting with parallel or opposed spins."]}, "run_times": {"relaxation_and_ground_state": ["The learned potential PET-MAD, first guess at the structure, which DFT may not use (7 atoms): 12 s on 4 vCPUs (AMD EPYC).", "r²SCAN+rVV10 single point, 10 runs (7 atoms): from 5 s (196 k-points, light settings) to 60 s (196 k-points, spin-polarised, light settings) on 4 vCPUs (AMD EPYC), summing to 3.8 min.", "r²SCAN+rVV10 single point, 2 runs (14 atoms, 100 k-points, spin-polarised, light settings): 19 to 20 s each on 16 vCPUs (AMD EPYC).", "r²SCAN+rVV10 relaxation (7 atoms, 256 k-points, 10 steps): 72 s on 16 vCPUs (Intel Xeon).", "r²SCAN+rVV10 single point with band energies (7 atoms, 256 k-points, bands at 160 k-points): 12 s on 16 vCPUs (Intel Xeon).", "r²SCAN+rVV10 single point with density of states (7 atoms, 128 k-points, 1,024-point k-mesh for the density of states): 16 s on 16 vCPUs (Intel Xeon).", "r²SCAN+rVV10+SOC single point with density of states (7 atoms, 128 k-points, 1,024-point k-mesh for the density of states): 2.3 min on 16 vCPUs (Intel Xeon).", "Together these used 90 vCPU-minutes."]}}